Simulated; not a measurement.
{"formula": "CrFeCoNi", "space_group": "Pm", "property": "relaxed structure and formation energy", "method": {"name": "r²SCAN", "program": "dft", "known_error": "On magnetic metals in our tests, it missed measured formation enthalpies by 0.08 eV per atom and volumes by 2% on average. Its competing phases and elements may have used any of our builds. Put on one zero, their energies agreed within 0.13 meV per atom in nine of ten, but about one magnetic run in fifty ended in another state."}, "notes": ["A learned potential took the relaxation's first steps, and DFT finished it. No distortion of lower symmetry was looked for, except any that an order of spins or orbitals brings, so the crystal may be unstable against one.", "The hull is built from a list of measured and predicted phases of these elements, in the same method. Most of those were relaxed by a learned potential and then loosely by DFT, which in a few left the potential's cell as it was.", "In our tests the cohesive energies of 22 transition metals missed by 0.4 eV per atom on average, and a compound carries its elements' errors in proportion.", "The states at the Fermi level are averaged over about 0.1 eV.", "A label such as Cr1 counts that element's sites, in the structure's order.", "Our list of phases has no other structure of this formula, so none was compared.", "The relaxed crystal is itself among the listed phases, one from the Materials Project.", "r²SCAN puts the magnetic metals Cr, Fe and Co too low in energy beside many of their compounds, so one that has been made can seem unstable, most of all where that element is among its competing phases. In our tests, the formation energies of CoSb, Co₂P, Zr₂Co, HfCo₂, FeGe, FeSi and Cr₃Si lay about 0.1 to 0.2 eV per atom above measured ones, but those of Pt's alloys with Cr or Fe (CrPt₃, FePt, FePt₃ and Fe₃Pt) lay about as far below.", "r²SCAN can give a metal moments that are too large, or that the real one lacks, and can choose the wrong order."], "values": {"formation_energy_eV_per_atom": 0.101, "energy_above_hull_meV_per_atom": 219, "cohesive_energy_eV_per_atom": 4.28, "band_gap_eV": 0.0, "states_at_fermi_level_per_eV_per_atom": 0.72, "unenhanced_sommerfeld_coefficient_mJ_per_K2_per_mol_of_atoms": 1.69, "density_g_per_cm3": 8.17, "volume_Å3_per_atom": 11.46, "magnetic_order": "ferrimagnetic", "kind_of_order_is_decided_in_this_method": true, "net_moment_μB_per_formula_unit": 1.38, "dimensions_of_bonding": 3, "is_polar": true, "nearest_neighbours_Å": {"Co–Co": 2.45, "Cr–Co": 2.46, "Fe–Co": 2.48, "Ni–Ni": 2.48}, "neighbours": {"Cr1 and Cr2": "4 Co at 2.46 to 2.59 Å, 4 Ni at 2.48 to 2.56 Å and 4 Fe at 2.52 to 2.66 Å [anticuboctahedron]", "Fe1": "4 Co at 2.48 to 2.60 Å, 2 Ni at 2.52 Å, 4 Cr (2 at 2.52, 1 at 2.54 and 1 at 2.66 Å) and 2 Fe at 2.55 Å [anticuboctahedron]", "Fe2": "2 Co at 2.49 Å, 4 Ni at 2.52 to 2.57 Å, 4 Cr (1 at 2.52, 2 at 2.56 and 1 at 2.62 Å) and 2 Fe at 2.55 Å [anticuboctahedron]", "Co1": "2 Co at 2.45 and 2.66 Å, 4 Ni (2 at 2.49 and 2 at 2.50 Å), 4 Cr (1 at 2.50, 2 at 2.52 and 1 at 2.54 Å) and 2 Fe at 2.50 and 2.54 Å [anticuboctahedron]", "Co2": "2 Co at 2.45 and 2.66 Å, 4 Cr (1 at 2.46, 2 at 2.56 and 1 at 2.59 Å), 4 Fe (1 at 2.48, 2 at 2.49 and 1 at 2.60 Å) and 2 Ni at 2.50 Å [anticuboctahedron]", "Ni1": "2 Ni at 2.48 and 2.62 Å, 4 Cr (1 at 2.48, 2 at 2.52 and 1 at 2.56 Å), 2 Co at 2.50 Å and 4 Fe (2 at 2.52, 1 at 2.54 and 1 at 2.57 Å) [anticuboctahedron]", "Ni2": "2 Ni at 2.48 and 2.62 Å, 4 Co (2 at 2.49 and 2 at 2.50 Å), 4 Cr (2 at 2.51 and 2 at 2.54 Å) and 2 Fe at 2.52 and 2.53 Å [anticuboctahedron]"}, "shortest_distances_of_other_pairs_Å": {"Cr–Cr": 3.46}, "lowest_mixture_of_other_formulas": [{"formula": "FeCo", "space_group": "Pm-3m", "share_of_atoms": 0.35, "formation_energy_eV_per_atom": -0.219, "structure_is_from": "the Materials Project"}, {"formula": "FeNi3", "space_group": "Pm-3m", "share_of_atoms": 0.3, "formation_energy_eV_per_atom": -0.13, "structure_is_from": "the Materials Project"}, {"formula": "Cr", "share_of_atoms": 0.25}, {"formula": "Co3Ni", "space_group": "P6_3/mmc", "share_of_atoms": 0.1, "formation_energy_eV_per_atom": -0.021, "structure_is_from": "the Materials Project"}], "energy_above_that_mixture_meV_per_atom": 219}, "measured": ["Measured on CrFeCoNi (fcc, Fm-3m): density 8.229 g/cm³ (polycrystal).", "Measured on Fe0.25Co0.25Ni0.25Cr0.25 (alloy, Fm-3m): saturation moment per atom 0.24 μB (5 K, SQUID magnetometry)."], "structure": {"cell": {"a": 4.443, "b": 4.093, "c": 5.042, "beta": 89.91}, "sites": [["Cr", "1a", 0, 0, 0], ["Cr", "1b", 0.3129, 0.5, 0.5197], ["Fe", "1a", 0.4843, 0, 0.2682], ["Fe", "1b", 0.8267, 0.5, 0.2625], ["Co", "1a", 0.495, 0, 0.7639], ["Co", "1a", 0.9684, 0, 0.5139], ["Ni", "1b", 0.3308, 0.5, 0.0113], ["Ni", "1b", 0.8129, 0.5, 0.7633]], "relaxed_in": "r²SCAN", "before_relaxation": {"source": "a calculated one from the Alexandria database", "space_group": "Pm", "cell": {"a": 4.369, "b": 4.01, "c": 5.036, "beta": 90.26}, "sites": [["Cr", "1a", 0, 0, 0], ["Cr", "1b", 0.3265, 0.5, 0.5034], ["Fe", "1a", 0.4924, 0, 0.2579], ["Fe", "1b", 0.8361, 0.5, 0.2547], ["Co", "1a", 0.4983, 0, 0.7559], ["Co", "1a", 0.9912, 0, 0.5079], ["Ni", "1b", 0.3337, 0.5, 0.001], ["Ni", "1b", 0.8272, 0.5, 0.7519]]}}, "notes_on_the_results": {"notes": ["The formation energy is relative to antiferromagnetic bcc Cr, ferromagnetic bcc Fe, ferromagnetic fcc Co (lower in r²SCAN than its usual form) and ferromagnetic fcc Ni."]}, "run_times": {"relaxation_and_ground_state": ["The learned potential PET-OMat, first guess at the structure, which DFT may not use (8 atoms): 9 s on 4 vCPUs (AMD EPYC).", "r²SCAN single point (8 atoms, 120 k-points, spin-polarised): 3.1 min on 4 vCPUs (AMD EPYC).", "r²SCAN relaxation, 4 runs (spin-polarised): from 37 s (8 atoms, 896 k-points, 5 steps) to 84 s (8 atoms, 448 k-points, 7 steps) on 16 vCPUs, summing to 3.5 min.", "r²SCAN single point, 24 runs (8 atoms, light settings): from 17 s (360 k-points) to 2.3 min (360 k-points, spin-polarised) on 4 vCPUs (AMD EPYC), summing to 19 min.", "r²SCAN single point, 26 runs (spin-polarised): from 10 s to 57 s (both of those: 16 atoms, 196 k-points, light settings) on 16 vCPUs, summing to 11 min.", "r²SCAN single point with band energies, 2 runs (8 atoms, 896 k-points, spin-polarised): 29 s (bands at 326 k-points) and 53 s (bands at 325 k-points) on 16 vCPUs.", "Together these used 5.8 vCPU-hours."]}}